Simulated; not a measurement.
{"step": "AlH(iPr-amd)* → AlH* + iPr-amd*", "abbreviations": {"iPr-amd": "N,N'-diisopropylacetamidinate, C8H17N2"}, "face": "θ-CuAl₂(001)", "about": "Part of a network of reactions for the thermal atomic layer deposition of CuAl2 on itself. The slab was cut from the crystal at rev-vdW-DF2's lattice (a = 6.044, c = 4.870 Å), and is 7.1 Å thick, with its lowest 55% of atoms held and Al outermost. In rev-vdW-DF2 it had the lowest surface energy of 29 endings of 9 low-index faces that aren't polar, each in its smallest cell, at chemical potentials midway between those of the film's equilibria with its two neighbouring solids. In rev-vdW-DF2's tests of this slab with Cl, CO and an adatom, a finer k-mesh than the energies' moved an energy of adsorption by up to 0.07 eV (5.8%), a wider cell (where the site was the same) by 0.02 eV (1.8%), and more held layers by 0.10 eV (8.0%), where the percentages are of those energies' mean size. The film is taken to be this form of the crystal, though it may grow in another, or be amorphous.", "method": "Plane-wave PAW DFT in our DFT code. rev-vdW-DF2 made the structures and vibrations, from starts that learned potentials proposed, and r²SCAN+rVV10, optB88-vdW and RPBE are single points on those structures. optB88-vdW is close kin to rev-vdW-DF2, so their agreement shows little, and RPBE has no dispersion, so it binds large fragments too weakly. A star marks what is adsorbed. Each fragment is alone in its cell on a clean face, where a film that grows is crowded and rough. Energies are electronic, with no zero-point energy unless they say so. The slab is Al80Cu30, with its lowest 60 atoms held, in a cell of 1.83 nm² by 25 Å, with a dipole correction. Its k-mesh is 2×2 shifted for structures and 3×3 for energies, which are extrapolated from a Gaussian smearing of 0.2 eV. Each energy had a search for lower electronic states. rev-vdW-DF2's also tested for a magnet, and the other methods have spin only where it found one. Wavenumbers are with the slab held still, so by the reduced mass the stretch of a bond to one of its atoms is too low, by up to about half where that atom is much the lighter. Reactants and products are each at their lowest found, and apart, from runs that aren't among those timed here. Atoms count as bonded within 1.22 times the sum of their covalent radii plus 0.1 Å, and hollows of different stacking aren't told apart.", "search": "The learned potential PET-MAD began 32 scans, and refined the lowest, which it also tried at 24 other places. Another learned potential climbed from 32 copies of the lowest tops. DFT tried 3 of the lowest paths, and a lower one may exist. Moves between sites and conformers are taken to be faster than the step. One calculator jumped between all these structures, which is the likely cause of any warning on its trajectory's energy.", "known_errors": ["Against 15 barriers of small molecules on Ru, Rh, Ir and NiAl, derived from measurements (three are those of functionals that match molecular beams, one of them RPBE), the mean absolute error was 0.41 eV (46% of the mean size) in rev-vdW-DF2, 0.50 (55%) in r²SCAN+rVV10, 0.35 (39%) in optB88-vdW and 0.16 (18%) in RPBE. On average rev-vdW-DF2 put the 7 from the gas 0.56 eV (77%) too low, the 5 splittings on the surface 0.29 eV (31%) too low and the 3 recombinations 0.28 eV (22%) too high. In rev-vdW-DF2, 29 differences between them of over 0.2 eV (0.87 on average) were 58% off, and 86% had the right sign. So rev-vdW-DF2 missed our pass mark (0.2 eV and 25%, with differences under 50% off and 85% right in sign). RPBE met it. Trends between faces are barely tested. No measured case had a halogen, a precursor or a large ligand, or was on Mo or a silicide.", "In all 26 whole reactions that were checked against tabulated enthalpies (of metal halides, carbonyls and RuO₄), all four methods put the way from the gaseous precursor to the film too far uphill, by a mean 1.6 to 1.9 eV a molecule (47% to 57% of the mean size). Their spread doesn't show this error, and how it's shared among the steps is unknown.", "A random 162 steps were searched again on PET-MAD alone, about three times as hard and from another seed. In rev-vdW-DF2 its top was over 0.1 eV lower (about 14% of a typical barrier) in 24, and that much higher in 11. Only 10 of the lower ones were converged saddles that lead to the products, and those were at most 0.5 eV lower.", "As a test of the program alone, VASP made r²SCAN+rVV10 single points on the same structures for 1099 steps of smaller fragments without spin. Its barriers differed from our DFT code's by a mean 0.004 eV (0.6% of their mean size), and by at most 0.03."], "outcome": "The top is a saddle that was converged on DFT's forces, with a negative curvature along its mode. DFT relaxations from its two sides gave the structures before and after it. Those could stop at 0.05 eV/Å, so either may be a shelf and no true minimum.", "top_above_the_reactants_eV": {"r²SCAN+rVV10": 1.04, "optB88-vdW": 1.18, "RPBE": 1.17}, "reaction_energy_eV": {"rev-vdW-DF2": -0.01, "r²SCAN+rVV10": -0.07, "optB88-vdW": 0.09, "RPBE": -0.45, "range": "0.54 eV, 348% of their mean size (0.16 eV without RPBE)", "signs": "differ"}, "rates": {"about": "By transition-state theory, at kT/h over the highest in free energy of the top and the two sides, with no tunnelling, diffusion or count of equivalent paths. Where two fragments meet, a constant is per site, and is to be multiplied by both coverages. The adsorbate's atoms vibrate harmonically on a rigid slab, with imaginary modes and those under 50 cm⁻¹ raised to that, which understates the entropy of what is loosely bound.", "°C": [200, 300, 400], "forward": {"rev-vdW-DF2_zero_point_change_to_the_top_eV": -0.05, "rev-vdW-DF2_prefactor_over_the_top_at_300_°C_per_s": "1.1e+13", "log10_rate_constant_per_s": {"rev-vdW-DF2": [1.6, 3.7, 5.1], "r²SCAN+rVV10": [2.4, 4.3, 5.7], "optB88-vdW": [0.9, 3.1, 4.6], "RPBE": [1.0, 3.1, 4.7], "range": [1.5, 1.2, 1.1], "range_without_RPBE": [1.5, 1.2, 1.1]}}, "backward": {"rev-vdW-DF2_zero_point_change_to_the_top_eV": -0.08, "rev-vdW-DF2_prefactor_over_the_top_at_300_°C_per_s": "4.4e+11", "log10_rate_constant_per_s": {"rev-vdW-DF2": [0.5, 2.5, 3.9], "r²SCAN+rVV10": [0.7, 2.7, 4.0], "optB88-vdW": [0.9, 2.8, 4.1], "RPBE": [-4.8, -1.9, 0.1], "range": [5.7, 4.7, 4.0], "range_without_RPBE": [0.4, 0.3, 0.2]}}}, "in_rev-vdW-DF2": {"apart": {"AlH(iPr-amd)*": "Al to 2 Al; C to 1 Al; N to 1 Al (×2)", "AlH*": "Al to 4 Al and 1 Cu; H to 1 Al", "iPr-amd*": "N to 1 Al (×2)"}, "along_the_path": {"before": {"eV_against_the_top_on_the_structures_mesh": -0.5, "parting_Al1–N18_Å": 1.99, "bonded": "Al to 4 Al and 1 Cu; C to 1 Al; N to 2 Al; N to 1 Al"}, "top": {"eV_against_the_top_on_the_structures_mesh": 0.0, "parting_Al1–N18_Å": 3.14, "bonded": "Al to 4 Al and 1 Cu; C to 1 Al; N to 2 Al; N to 1 Al"}, "after": {"eV_against_the_top_on_the_structures_mesh": -0.52, "parting_Al1–N18_Å": 4.95, "bonded": "Al to 3 Al; C to 1 Al; N to 2 Al; N to 1 Al"}}, "at_the_top": {"bonds_to_the_slab_Å": {"Al1–Cu(s)": [2.44], "Al1–Al(s)": [2.55, 2.65, 3.02, 3.02], "C6–Al(s)": [2.06], "N7–Al(s)": [1.97, 2.11], "N18–Al(s)": [1.92]}, "own_bonds_Å": {"C2–C6": 1.53, "C6–N7": 1.53, "N7–C8": 1.52, "C8–C10": 1.54, "C8–C14": 1.52, "C6–N18": 1.49, "N18–C19": 1.49, "C19–C21": 1.54, "C19–C25": 1.53, "Al1–H29": 1.59}, "bader_charge_e": "not given, as its basins were doubtful", "work_function_eV": {"clean": 4.06, "with_it": 3.77}, "d_band_centre_of_the_bonded_atoms_when_clean_eV": -3.81, "largest_move_of_a_slab_atom_Å": 0.64, "wavenumbers_cm-1": "37 72 80 89 94 104 122 160 169 173 189 203 223 234 239 255 267 273 304 334 362 378 387 403 427 441 466 483 534 605 674 733 763 794 842 894 896 903 910 926 946 1004 1053 1058 1092 1096 1112 1115 1145 1155 1288 1297 1309 1334 1336 1351 1355 1360 1374 1412 1418 1421 1429 1431 1439 1442 1445 1448 1457 1853 2845 2899 2913 2920 2922 2945 2949 2971 2976 2985 2987 3002 3010 3014 3030 3039 3039", "structure_Å": "Al1 0.00 0.00 1.44; C2 -1.32 5.04 2.85; H3 -0.47 5.74 2.89; H4 -2.20 5.63 2.54; H5 -1.51 4.69 3.87; C6 -1.08 3.92 1.83; N7 -2.37 3.13 1.61; C8 -3.17 2.58 2.78; H9 -3.85 1.84 2.30; C10 -4.07 3.61 3.48; H11 -3.53 4.23 4.19; H12 -4.58 4.27 2.76; H13 -4.86 3.07 4.03; C14 -2.35 1.82 3.82; H15 -3.03 1.39 4.57; H16 -1.65 2.48 4.35; H17 -1.77 1.00 3.38; N18 0.13 3.07 2.08; C19 0.87 3.29 3.36; H20 0.14 3.58 4.13; C21 1.93 4.40 3.26; H22 2.33 4.64 4.25; H23 2.78 4.06 2.64; H24 1.54 5.32 2.81; C25 1.54 2.01 3.85; H26 0.81 1.23 4.09; H27 2.24 1.61 3.09; H28 2.13 2.22 4.76; H29 -0.24 -0.30 2.98; Cu(s) -0.06 0.69 -0.90; Al(s) -1.99 1.86 0.15; Al(s) 1.13 2.63 0.50; Al(s) -1.83 -1.23 -0.03; Al(s) 1.93 -0.88 0.02; Al(s) -0.80 4.87 0.03; Al(s) -3.74 4.08 0.31"}}, "notes": ["Whatever has over nine atoms other than H is in a wider cell than the rest. Each energy is taken against its own cell's clean slab."], "doubts": ["Some of these results are doubtful; see the notes after them."], "notes_on_the_results": {"doubts": ["On a rigid slab the saddle has no imaginary mode, so its lowest one is left out of the rates."]}, "run_times": ["a search for a fragment's poses with the learned potential PET-MAD (139 atoms): 933 s on 16 vCPUs (AMD EPYC).", "a search for a step's saddles with the learned potential PET-MAD (139 atoms): 3,311 s on 16 vCPUs (AMD EPYC).", "rev-vdW-DF2 search for a saddle and its ends in our DFT code, with the learned potential PET-MAD choosing the steps, 2 runs (139 atoms): 879 to 1,897 s each on 16 vCPUs (AMD EPYC, Intel Xeon).", "rev-vdW-DF2 relaxation of a slab in our DFT code (110 atoms): 31 s on 16 vCPUs (AMD EPYC).", "rev-vdW-DF2 single point on a slab in our DFT code, with a search for lower electronic states, 3 runs (110 to 139 atoms): 31 to 241 s each on 16 vCPUs (AMD EPYC).", "r²SCAN+rVV10 single point on a slab in our DFT code, with a search for lower electronic states, 2 runs (110 to 139 atoms): 165 to 297 s each on 16 vCPUs (AMD EPYC).", "optB88-vdW single point on a slab in our DFT code, with a search for lower electronic states, 2 runs (110 to 139 atoms): 66 to 117 s each on 16 vCPUs (AMD EPYC, Intel Xeon).", "RPBE single point on a slab in our DFT code, with a search for lower electronic states, 2 runs (110 to 139 atoms): 41 to 74 s each on 16 vCPUs (AMD EPYC, Intel Xeon).", "searches for saddles and their ends with a learned potential, and not DFT (139 atoms): 28 s on one shared H100.", "rev-vdW-DF2 force constants of an adsorbate by finite differences in our DFT code, 5 runs (139 atoms): 652 to 810 s each on 16 vCPUs (AMD EPYC)."]}